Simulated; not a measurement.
{"material": "amorphous C₈₅Si₁₀H₅ at 2.803 g/cm³", "nominal_atomic_percent": {"C": 85.0, "H": 5.0, "Si": 10.0}, "how_its_cells_were_made": "Learned potentials (NEPs) cooled 6 melts of about 104 atoms (starting temperature 4000 K) at 140 to 560 K/ps, at the stated density. Of several coolings of each, the amorphous one of lowest energy was annealed by the learned potential PET-MAD. The amorphous ones were 5 from NEP89. VASP, in r²SCAN+rVV10 without spin, then relaxed each glass's atoms at 0 K. Springs hindered gas molecules from forming while it was hot. The density is an input. So fast a quench leaves far more dangling bonds than a real film has, and the composition may really crystallise or unmix.", "remarks": ["Some of these results are doubtful; see the notes after them."], "cell": "Number 4 of 5. One cell's values scatter about the glass's.", "atoms_in_the_cell": {"C": 88, "H": 6, "Si": 10}, "structure": {"method": "A learned potential's quench, last relaxed in r²SCAN+rVV10 by our DFT code.", "cubic_cell_side_angstrom": 9.268, "positions_angstrom": {"C": [[7.83, 2.45, 1.43], [4.44, 2.14, 4.23], [6.77, 2.42, 3.64], [5.69, 7.54, 2.16], [8.58, 8.79, 7.56], [6.27, 7.19, 7.5], [1.68, 7.52, 8.75], [2.61, 3.13, 5.44], [2.45, 3.5, 0.78], [5.42, 4.21, 6.36], [5.77, 0.86, 1.69], [3.45, 2.01, 5.17], [9.19, 4.38, 0.13], [9.21, 2.66, 3.56], [0.09, 4.88, 5.0], [3.45, 7.92, 5.28], [1.94, 8.72, 3.38], [6.35, 3.36, 5.83], [0.73, 1.48, 4.18], [2.0, 6.49, 3.86], [2.08, 4.38, 7.68], [3.14, 4.83, 1.05], [8.19, 4.06, 8.21], [1.7, 2.88, 1.86], [4.5, 3.2, 3.36], [1.34, 3.7, 8.98], [5.46, 0.42, 2.97], [5.83, 3.2, 2.68], [8.78, 8.08, 3.92], [0.31, 0.79, 5.38], [5.4, 6.41, 4.85], [0.96, 6.37, 8.5], [1.21, 5.61, 7.34], [1.59, 0.88, 3.27], [0.21, 5.83, 0.23], [3.55, 5.49, 9.23], [9.03, 6.68, 1.22], [7.62, 4.92, 2.16], [6.17, 4.55, 2.28], [0.5, 8.3, 2.9], [5.93, 2.82, 0.07], [3.22, 8.19, 2.49], [2.67, 4.25, 4.6], [3.72, 5.29, 2.43], [4.36, 7.29, 4.2], [2.06, 1.57, 2.08], [5.07, 6.61, 7.82], [7.08, 7.32, 6.28], [4.73, 8.33, 3.03], [9.15, 8.4, 5.29], [6.22, 2.31, 1.42], [3.83, 8.13, 9.15], [3.56, 4.22, 3.47], [3.53, 4.88, 7.85], [3.08, 7.04, 6.59], [8.0, 8.5, 8.77], [6.73, 6.35, 0.43], [1.72, 5.41, 4.88], [2.95, 8.72, 1.04], [5.4, 6.51, 1.1], [1.6, 8.12, 0.72], [8.61, 3.64, 4.51], [3.26, 2.28, 0.11], [3.29, 6.64, 3.11], [8.58, 3.85, 1.48], [1.77, 3.23, 6.66], [5.73, 1.34, 4.13], [2.1, 7.87, 4.6], [4.07, 6.0, 6.92], [6.95, 7.28, 2.54], [7.28, 3.34, 4.73], [2.79, 7.96, 7.91], [4.41, 6.7, 9.23], [2.93, 1.09, 1.06], [1.17, 7.78, 5.75], [6.86, 7.61, 8.81], [5.15, 5.36, 1.99], [0.54, 3.53, 2.46], [7.48, 7.53, 3.83], [8.02, 1.93, 2.87], [4.97, 5.48, 5.83], [6.71, 7.01, 4.92], [1.73, 6.37, 6.19], [8.2, 8.08, 6.39], [7.67, 6.34, 1.62], [4.72, 3.95, 7.71], [4.63, 2.63, 8.57], [0.53, 7.81, 1.56]], "H": [[1.2, 6.46, 3.13], [7.95, 4.99, 3.19], [0.86, 4.51, 2.82], [8.75, 5.77, 4.85], [8.25, 9.09, 0.38], [8.11, 0.85, 2.93]], "Si": [[3.48, 0.43, 6.1], [5.03, 1.04, 7.62], [6.38, 1.47, 5.93], [0.06, 4.3, 6.74], [5.56, 9.04, 0.1], [1.5, 9.21, 7.03], [1.7, 2.02, 8.06], [8.45, 1.2, 6.76], [6.43, 4.61, 8.71], [7.72, 2.32, 8.71]]}}, "density": {"method": "It's an input.", "g_per_cm3": 2.8}, "pressure": {"method": "The static pressure at that density, in r²SCAN+rVV10 by our DFT code.", "known_error": "It was within 1.5 GPa of VASP's in 19 films. It depends on the quench, and isn't a prediction of a deposited film's stress.", "gpa": 4.5}, "thermal_conductivity": {"method": "Calculated by the harmonic theory of Allen and Feldman, in r²SCAN+rVV10 without spin, by our plane-wave PAW DFT code. That relaxed the cell's atoms again at its volume, to 0.003 eV/Å, and found its force constants by perturbation theory, at 500 eV and the k-point (¼, ¼, ¼). They were interpolated to 4×4×4 wavevectors. The long-ranged forces of the Born charges are left out in this cell, where the filled and empty levels at that k-point, which may be a defect's, lie within 0.5 eV, and the levels there are smeared by 0.05 eV. A mode's diffusivity sums its couplings to the others by the heat flux, and we gave that sum's delta function a Gaussian's standard deviation of 2.6 meV, which is four spacings of the lower half of the modes. The modes have Bose–Einstein statistics, and the structure is frozen at every temperature. Anharmonicity, the long free paths of sound waves, any electrons' heat and a film's interfaces are left out.", "known_error": "It failed its check, and can read far too low. For 17 films of silicon nitride, silicon and carbon at room temperature, it gave a median 0.7 of the measured value, and 0.4 to 1.0 for eight in ten. It told them apart no better than one constant does. Hydrogenated silicon came out at a third of the measured value, and a bulk diamond-like carbon at under a tenth. Three carbon films read 0.8 to 1.5 at room temperature, and 0.4 to 0.9 at 100 K.", "cautions": ["Some of these results are doubtful; see the notes after them."], "at_300_k_w_per_m_k": 1.56, "along_x_y_and_z_at_300_k_w_per_m_k": [1.58, 1.25, 1.84], "by_temperature_w_per_m_k": {"100 K": 0.4, "150 K": 0.727, "200 K": 1.04, "250 K": 1.32, "300 K": 1.56, "400 K": 1.9, "500 K": 2.12, "600 K": 2.27}, "notes_on_the_results": {"cautions": ["In this cell, halving or doubling the Gaussian changes the value at 100 K by 26%."]}}, "notes_on_the_results": {"remarks": ["1 of the 6 melts ended with crystallites or stacked layers, and is left out."]}, "run_times": ["r²SCAN+rVV10 relaxation, perturbation theory and Allen–Feldman sums in our DFT code (104 atoms): 402 s on 16 vCPUs (AMD EPYC)."]}